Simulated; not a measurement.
{"formula": "NaPuAs2O7", "space_group": "P1", "property": "refractive index and optical absorption", "method": {"name": "r²SCAN by independent particles, moved to HSE06's gap, without excitons, local fields, phonons or spin–orbit coupling", "program": "dft", "known_error": "We have no test on magnets, and in our tests on 54 other crystals with direct gaps over 1.2 eV, it missed the refractive index measured below the gap by 3% on average."}, "notes": ["Spin–orbit coupling, which is left out, splits a partly filled f shell, and may change the gap and this spectrum markedly.", "The onsets share the error of HSE06's gap. We have no test on such magnets, and in our tests on four magnetic dioxides of actinides HSE06 missed the measured gap by 0.3 eV on average.", "The remaining notes are on the crystal's structure and ground state.", "A partly filled 5f shell has several states in r²SCAN, and a calculation can end in one that is up to 0.1 eV per atom above the lowest, with another gap and another ranking of the magnetic orders.", "r²SCAN puts the filled 5f levels of plutonium too high and the empty ones too low, so the real gap may be much wider than r²SCAN's, as it was by 1.5 to 2 eV in our tests of three dioxides.", "With spin–orbit coupling a gap in r²SCAN is usually too narrow, so it needn't be nearer the real one than the gap without.", "r²SCAN can choose the wrong magnetic order, or give one to a crystal that really has none."], "caution": "Some of these results are doubtful; see the notes after them.", "values": {"refractive_index_at_long_wavelengths": 1.83, "electronic_permittivity": 3.34, "refractive_index_at_589_nm": 1.86, "refractive_index_at_589_nm_by_polarisation": {"at 40° from c": 1.75, "at 46° from a": 1.78, "at 31° from b": 2.05}, "birefringence_at_long_wavelengths": 0.265, "birefringence_at_589_nm": 0.293, "abbe_number": 29, "onset_of_direct_absorption_at_1_per_μm_eV": 3.57, "onset_above_band_gap_eV": 0.07, "onset_of_direct_absorption_at_10_per_μm_eV": 4.63, "direct_absorption_at_589_nm_per_μm": 0, "efficiency_of_an_ideal_solar_cell_0.5_μm_thick_by_direct_absorption_percent": 0.9}, "structure": {"cell": {"a": 5.26, "b": 5.627, "c": 5.832, "alpha": 82.99, "beta": 83.17, "gamma": 89.13}, "sites": [["Na", "1a", 0, 0, 0], ["Pu", "1a", 0.0279, 0.5889, 0.5883], ["As", "1a", 0.4623, 0.4812, 0.0201], ["As", "1a", 0.6113, 0.1012, 0.4353], ["O", "1a", 0.1821, 0.8417, 0.6772], ["O", "1a", 0.2565, 0.3634, 0.8623], ["O", "1a", 0.3078, 0.607, 0.242], ["O", "1a", 0.6353, 0.232, 0.1266], ["O", "1a", 0.6873, 0.6616, 0.8653], ["O", "1a", 0.8049, 0.8693, 0.3699], ["O", "1a", 0.8626, 0.3029, 0.5167]], "relaxed_in": "r²SCAN", "starting_structure": "a calculated one from the Alexandria database"}, "ground_state": {"method": "r²SCAN", "program": "dft", "energy_above_hull_meV_per_atom": 99, "magnetic_order": "antiferromagnetic"}, "notes_on_the_results": {"notes": ["Every transition is moved up by 1.88 eV, which makes the least direct gap 3.51 eV, as in HSE06. That is also its band gap, to within 0.02 eV.", "The transition across r²SCAN's least direct gap is forbidden or nearly so: its Kane energy 2|p|²/m is under 0.01 eV. No transition at that point up to 3.0 eV higher has a mean Kane energy of 1 eV.", "Some polarisation reaches 1 per μm at 3.53 eV, and at 3.66 eV all of them do, a spread of 0.12 eV. The first polarisation lies at 28° from b and the last at 29° from c, 72° apart.", "Up to 11 eV, the mean ε₂, smoothed by 0.1 eV, has 7 peaks, of which the lowest in energy and the most prominent are 0.29 at 3.7 eV, 1.0 at 4.7 eV, 2.3 at 5.9 eV and 3.2 at 7.4 eV.", "The shift exceeds the gap that it corrects, so the strength of the absorption near the edge is uncertain. Where that absorption is strong, the index is uncertain too, even at long wavelengths. In a magnet one shift for all transitions is crude, and those within an ion's own shell, which colour many such crystals, are missing. Local fields, which are strong in a molecule or a molecular ion, would lower the index most along its bonds, and can halve the birefringence. With Pu, spin–orbit coupling could lower the edge by anything from almost nothing to about 1.2 eV, and no value from this spectrum is corrected for that. If p, d or f levels of Pu form a band edge, spin–orbit coupling mixes them, which can brighten a weak or forbidden transition, though not one that parity forbids, and can shrink the spread between polarisations. r²SCAN misplaces the f levels of Pu, so the transitions from or to them are unreliable.", "The remaining notes are on the crystal's structure and ground state.", "The ground state's moments on plutonium are the spins alone, without the orbital moments that spin–orbit coupling brings. The real moments on plutonium, and their order, may be quite different, or they may vanish."]}, "run_times": {"this_property": ["HSE06 single point with band energies, 2 runs (22 atoms, 24 k-points, bands at 4 k-points, spin-polarised): 21 to 54 min each on 16 vCPUs (Intel Xeon).", "PBEsol+U single point, 2 runs (22 atoms, 8 k-points, spin-polarised): 34 s to 3.8 min each on 4 vCPUs (Intel Xeon).", "PBEsol+U search for the lowest filling of the orbitals (22 atoms, 8 k-points, spin-polarised, light settings): 2.4 min on 4 vCPUs (Intel Xeon).", "r²SCAN single point with independent-particle optics, 2 runs (22 atoms, 144 k-points, spin-polarised): 4.2 min (1 k-point for the optics, 57 empty bands) and 16 min (95 empty bands, k·p interpolation between the k-points) on 16 vCPUs (AMD EPYC).", "Together these used 26 vCPU-hours."]}}